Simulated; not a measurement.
{"formula": "SrCa2Se3", "space_group": "P-3m1", "property": "point defect", "of": {"defect": "Ca on Sr's site"}, "method": {"name": "DD-RSH-CAM supercell at one k-point, with the atoms held where r²SCAN+rVV10 left them after a search in PBEsol, and corrected for its size", "program": "VASP 6.6.1, with our DFT code for the band gap and the permittivities, and pydefect 0.10.1 for the correction"}, "notes": ["Charges from +2 to −2 were calculated, in a supercell of 54 atoms whose images lie 12.8 Å apart. There, at one mean-value k-point, away from Γ, VASP relaxed 16 defect structures with PBEsol, and then, with r²SCAN+rVV10, the best at each charge that the defect held. A relaxation stops, often at its first step in the second functional, once it is predicted to gain under 4 meV more in the first or 8 meV in the second, and that gain is counted. One that runs out of steps may have up to 50 meV left. The size correction (after Kumagai and Oba) uses a static permittivity of 10.6 to 10.7 by axis.", "An electron that might trap itself beside it wasn't sought. Only the nearest neighbours are listed, so longer bonds may be left out.", "The remaining notes are on the crystal's structure and ground state.", "The gap in r²SCAN+rVV10 is typically 20 to 30% too narrow, by our tests."], "structure": {"cell": {"a": 4.255, "c": 10.437}, "sites": [["Sr", "1a", 0, 0, 0], ["Ca", "2d", "1/3", "2/3", 0.3388], ["Se", "1b", 0, 0, 0.5], ["Se", "2d", "1/3", "2/3", 0.8217]], "relaxed_in": "r²SCAN+rVV10", "starting_structure": "a calculated one from the Open Quantum Materials Database"}, "values": {"host_band_gap_eV": 3.61, "stable_charges": [0], "transition_levels": []}, "ground_state": {"method": "r²SCAN+rVV10", "program": "our DFT code", "energy_above_hull_meV_per_atom": 9, "magnetic_order": "none"}, "notes_on_the_results": {"notes": ["VASP then ran DD-RSH-CAM on two of the defect's structures and on the perfect cell, with the atoms held. Those are the states that were stable in r²SCAN or might become so, and the hybrid hasn't tested any other charge. The valence-band top is the perfect cell's highest level, moved by r²SCAN's step from its k-point to the true top, and the gap of 3.6 eV is DD-RSH-CAM's by our DFT code. DD-RSH-CAM's share of exact exchange falls from 100% at short range to 20% at long range, which is the inverse of the crystal's electronic permittivity, and is half way between at 0.4 Å.", "The defect is neutral at every Fermi level, with no level found in the gap. No positive state was found to be stable in the gap (though the crossing (+2/0) lies only 0.06 eV inside the valence band). No negative state was found to be stable in the gap.", "Counting from the valence-band top, the study from r²SCAN+rVV10's energies, in HSE06's gap of 3.0 eV, has no level in the gap.", "At a charge of 0, it has 6 Se at 3.01 Å, where Sr had 6 Se at 3.08 Å."], "on_the_method": {"known_error": "This sort of defect wasn't checked systematically, but donors' levels deeper than 0.1 eV were 0.4 eV from measured ones on average, and anion vacancies' 0.2 eV."}}, "run_times": {"this_property": ["Our DFT code, r²SCAN DFPT permittivity and Born charges with their ground state (6 atoms, 81 k-points, further k-points of its own for the field's response): 33 s on 4 vCPUs (AMD EPYC).", "Our DFT code, RPA@r²SCAN dielectric matrix at one q-point with its ground state (6 atoms, 4 k-points, 683 empty bands, 150 eV screening cutoff): 10 s on 16 vCPUs (Intel Xeon).", "Our DFT code, DD-RSH-CAM single point (6 atoms, 81 k-points): 26 s on 16 vCPUs (Intel Xeon).", "Our DFT code, DD-RSH-CAM's screened stand-in single point with band energies (6 atoms, 81 k-points, bands at 1 k-point): 21 s on 16 vCPUs (AMD EPYC).", "Our DFT code, r²SCAN single point, 2 runs (6 atoms): 6 s (81 k-points) and 8 s (243 k-points) on 4 vCPUs (AMD EPYC).", "Our DFT code, r²SCAN single point with band energies, 2 runs (6 atoms, 81 k-points): 7 s (bands at 11 k-points) and 13 s (bands at 58 k-points) on 4 vCPUs (AMD EPYC).", "Our DFT code, HSE06 single point with band energies (6 atoms, 81 k-points, bands at 1 k-point): 24 s on 16 vCPUs (AMD EPYC).", "Our DFT code, r²SCAN single point with band energies (6 atoms, 144 k-points, bands at 4 k-points): 8 s on 4 vCPUs (Intel Xeon).", "Our DFT code, r²SCAN DFPT Γ-point phonons, permittivity and Born charges with their ground state (6 atoms, 81 k-points, further k-points of its own for the field's response): 14 s on 16 vCPUs (AMD EPYC).", "pydefect, finite-size charge corrections, 17 runs: 1 to 3 s each on 4 vCPUs (AMD EPYC), summing to 35 s.", "Its runs, timed or not, include those on the perfect crystal, and the semilocal search for the defect's structures."]}}